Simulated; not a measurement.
{"formula": "Tl2Sc2ZrSe6", "space_group": "C2/m", "property": "electric field gradients and quadrupole couplings", "method": {"name": "r²SCAN+rVV10", "program": "dft", "known_error": "In our tests on 74 crystals, 83 quadrupole couplings of various elements lay typically 10% from the measured ones, and within 25% four times in five, though small ones can be far off."}, "notes": ["The gradients are for atoms at rest. Vzz is the tensor's principal value of largest size. A coupling is the size of eQVzz/h, for the isotope's tabulated quadrupole moment Q (Stone, IAEA, INDC(NDS)-0833, 2021). A site's number counts its element's sites in the structure's order.", "Spin–orbit coupling is left out, which can move the gradients at and beside Tl. In our tests it moved some heavy elements' by next to nothing, and Bi's in Bi₂Se₃ by over half.", "We haven't compared a gradient at Tl with measurement, so the known error doesn't cover it.", "The remaining notes are on the crystal's structure and ground state.", "Without spin–orbit coupling, a narrow gap in r²SCAN+rVV10 of a compound of Sb, Te, Hg or Tl can be too wide as well as too narrow."], "caution": "Some of these results are doubtful; see the notes after them.", "values": {"sites": {"Tl": {"Vzz_1e21_V_per_m2": -8.3, "asymmetry": 0.04}, "Sc": {"Vzz_1e21_V_per_m2": -0.41, "asymmetry": 0.36, "Vzz_axis": "at 59° to its shortest bond (to Se)", "isotope": "45Sc", "quadrupole_coupling_size_MHz": 2.16, "highest_NQR_line_MHz": 0.456}, "Zr": {"Vzz_1e21_V_per_m2": -0.94, "asymmetry": 0.59, "isotope": "91Zr", "quadrupole_coupling_size_MHz": 4.01, "highest_NQR_line_MHz": 1.13}, "Se1": {"Vzz_1e21_V_per_m2": -3.37, "asymmetry": 0.84}, "Se2": {"Vzz_1e21_V_per_m2": -3.18, "asymmetry": 0.96}}}, "structure": {"cell": {"a": 6.696, "b": 11.621, "c": 8.051, "beta": 106.19}, "sites": [["Tl", "4g", 0, 0.166, 0], ["Sc", "4h", 0, 0.3321, 0.5], ["Zr", "2c", 0, 0, 0.5], ["Se", "4i", 0.2676, 0, 0.3023], ["Se", "8j", 0.233, 0.1647, 0.6976]], "relaxed_in": "r²SCAN+rVV10", "starting_structure": "a calculated one from the Alexandria database"}, "ground_state": {"method": "r²SCAN+rVV10", "program": "dft", "energy_above_hull_meV_per_atom": 1, "magnetic_order": "none"}, "notes_on_the_results": {"notes": ["Where the asymmetry is near 1, Vzz's sign and axis say little."]}, "run_times": {"this_property": ["r²SCAN+rVV10 single point with electric field gradients (11 atoms, 180 k-points): 20 s on 16 vCPUs (Intel Xeon)."]}}